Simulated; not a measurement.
{"reaction": "[B(OH)3]2 → 2 B(OH)3", "what": "Splitting the dimer of trihydroxyborane, in the gas", "ligands": {"OH": "hydroxo"}, "about": "Each species is calculated as one uncharged molecule in vacuum, in its lowest form found, whatever its form in a real solid, liquid or vapour. Molecules are chosen to fill series, and some have never been made.", "series": ["Splitting the dimer of M(OH)3, in the gas", "Splitting the dimer of BZ3, in the gas"], "method": {"program": "The DFT code, in Gaussian basis sets, with all electrons and scalar relativity (X2C).", "structures": "Shapes, conformers and spins were searched with the learned potential OrbMol-v2. The lowest few of each spin were then relaxed in PBE0-D3(BJ), which also gave the harmonic vibrations. That used x2c-TZVPPall on C and H, and the energies' basis on other atoms.", "energies": "Single points on those structures, each with a search for lower electronic states, in x2c-TZVPPall (quadruple zeta from K on) with added diffuse functions, and with no counterpoise correction. Open shells are unrestricted, and so is a singlet where that lowers it. Each species has the spin that is lowest in ωB97M-V, which is the main method. ωB97M(2) is a double hybrid.", "CCSD(T)": "On restricted Hartree–Fock orbitals, in x2c-TZVPPall, plus MP2's change on going to x2c-QZVPPall with added diffuse functions. Hf to Hg instead have cc-pwCVTZ-PP and cc-pwCVQZ-PP, with core potentials. The valence is correlated, with any shells just under it, and the rest is frozen. It isn't extrapolated to a complete basis.", "thermal_terms": "An ideal gas at 1 bar, of rigid rotors with PBE0-D3(BJ)'s unscaled harmonic vibrations. The entropy of modes under about 100 cm⁻¹ is damped by Grimme's formula. Only one conformer counts, so entropies and free energies of floppy molecules are rough. All the methods share these terms, and the spin–orbit shift.", "charges_and_bond_orders": "Intrinsic charges and spin populations come from the DFT code's own form of intrinsic atomic orbitals, and bond orders are Wiberg–Mayer indices in similar orbitals.", "spin_orbit_coupling": "Only degenerate radicals' first-order lowering is counted, from their PBE0 orbitals, or for a free atom from the DFT code's built-in PBE atom."}, "check_against_measurements": "This reaction counts as unchecked, as the check had too few cases like it. On 20 measured enthalpies of splitting dimers (halides of Li, Na, K, Al, Ga, In, Sn and Fe, and Al2Me6), ωB97M-V is off by a mean of 5 kJ/mol (3.1%), and passes the marks that were set beforehand.", "check_of_the_search": "Of 139 random reactions that were searched again, with 2.5 times the effort and other random starts, 0 of 263 species and 2 of 32 saddles came out over 4 kJ/mol lower. The largest fall in a barrier was 41 kJ/mol (13%). The reaction enthalpies moved by a mean of 0.1 kJ/mol (0.04%). That leaves out 1 whose repeat hadn't ended.", "products_less_reactants": {"enthalpy_at_298_K_kJ_per_mol": {"ωB97M-V": 40.0, "PBE0-D3(BJ)": 42.3, "r²SCAN-D4": 42.1, "ωB97M(2)": 39.5, "CCSD(T)": 40.4}, "agreement": "The 5 values agree on its sign. They span 3 kJ/mol, or 7% of ωB97M-V's.", "its_parts_kJ_per_mol": {"ωB97M-V electronic energy": 46.7, "spin–orbit shift": 0.0, "PBE0-D3(BJ) zero-point energy": -6.1, "heating to 298 K": -0.6}, "PBE0-D3(BJ)_entropy_at_298_K_J_per_mol_K": 144, "ωB97M-V_Gibbs_energy_at_1_bar_kJ_per_mol": {"298 K": -3, "500 K": -35, "700 K": -66}, "D3(BJ)_dispersion's_part_of_PBE0's_value_kJ_per_mol": 6.1}, "ceilings_on_the_rate": {"method": "A rough ceiling, as no path was searched: the equilibrium constant, times the rate at which the two products would rejoin if every collision of hard spheres 5 Å across did so, and at most kT/h. A barrier to rejoining, a change of spin or the need to line up makes the real rate lower, perhaps by powers of ten. It's the forward rate alone, in the high-pressure limit, so a small molecule at a reactor's pressure can be far slower, and a surface far faster. The rates aren't checked against measurements, and an error of 10 kJ/mol changes one 8-fold at 300 °C. The methods share their entropies, whose error can be tenfold too, and isn't in the spread.", "200 °C": {"log10_of_the_rate_per_s": {"ωB97M-V": 12.9, "PBE0-D3(BJ)": 12.6, "r²SCAN-D4": 12.7, "ωB97M(2)": 13.0, "CCSD(T)": 12.9}, "spread_across_methods_in_powers_of_ten": 0.3, "in_ωB97M-V": {"set_by": "the products' parting", "ΔH_kJ_per_mol": 38, "log10_of_the_prefactor_of_exp(−ΔH/RT)_per_s": 17.1}}, "300 °C": "In every method it's at the cap that kT/h sets, 10^13.1 per s, so the energies don't limit it.", "400 °C": "In every method it's at the cap that kT/h sets, 10^13.1 per s, so the energies don't limit it."}, "species": [{"species": "[B(OH)3]2", "name": "trihydroxyborane dimer", "formula": "H6B2O6", "spin": "singlet", "starts_relaxed": {"by the learned potential": 72, "by DFT, until clearly higher": 2}, "in_PBE0-D3(BJ)": {"bonds_to_the_centre": [{"ligand": "OH", "count": 2, "distances_Å": {"B–O": 1.384}, "bond_order": 1.01, "relaxed_force_constant_N_per_m": 563, "ligand's_intrinsic_charge_e": -0.23}, {"ligand": "OH", "count": 2, "distances_Å": {"B–O": 1.367}, "bond_order": 1.08, "relaxed_force_constant_N_per_m": 617, "ligand's_intrinsic_charge_e": -0.24}, {"ligand": "OH", "count": 2, "distances_Å": {"B–O": 1.349}, "bond_order": 1.14, "relaxed_force_constant_N_per_m": 664, "ligand's_intrinsic_charge_e": -0.26}], "angles_degrees": {"O–B–O": [117, 121, 122]}, "distance_between_the_centres_Å": 4.112, "bond_order_between_the_centres": 0.0, "centre's_charge_e": {"intrinsic": 0.73, "Bader": 2.39}, "dipole_moment_D": 0.0, "highest_filled_level_eV": -9.21, "orbital_gap_eV": 8.76, "zero_point_energy_kJ_per_mol": 265.8, "entropy_at_298_K_J_per_mol_K": 396, "strongest_harmonic_infrared_bands_[cm⁻¹,km/mol]": [[469, 387], [1020, 285], [1453, 942], [1522, 841], [3633, 1707]], "atoms_Å": "B 0.000 0.000 0.000; O -1.221 -0.047 -0.649; H -1.241 0.522 -1.419; O 0.961 0.815 -0.529; H 1.772 0.788 -0.021; O 0.224 -0.732 1.111; H -0.529 -1.276 1.397; B -3.194 -2.290 1.209; O -1.971 -2.247 1.854; H -1.951 -2.816 2.625; O -4.157 -3.101 1.740; H -4.969 -3.071 1.234; O -3.418 -1.557 0.098; H -2.664 -1.016 -0.189"}}, {"species": "B(OH)3", "name": "trihydroxyborane", "formula": "H3BO3", "spin": "singlet", "starts_relaxed": {"by the learned potential": 32, "by DFT, until clearly higher": 3}, "in_PBE0-D3(BJ)": {"bonds_to_the_centre": [{"ligand": "OH", "count": 3, "distances_Å": {"B–O": 1.366}, "bond_order": 1.08, "relaxed_force_constant_N_per_m": 620, "ligand's_intrinsic_charge_e": -0.25}], "angles_degrees": {"O–B–O": [120]}, "centre's_charge_e": {"intrinsic": 0.74, "Bader": 2.39}, "dipole_moment_D": 0.0, "highest_filled_level_eV": -9.4, "orbital_gap_eV": 9.02, "zero_point_energy_kJ_per_mol": 129.8, "entropy_at_298_K_J_per_mol_K": 270, "strongest_harmonic_infrared_bands_[cm⁻¹,km/mol]": [[447, 301], [678, 82], [1021, 337], [1475, 858], [3918, 226]], "atoms_Å": "B 0.000 0.000 0.000; O 0.029 -0.942 0.989; H -0.231 -0.584 1.839; O 0.344 -0.340 -1.277; H 0.587 -1.264 -1.355; O -0.373 1.282 0.288; H -0.354 1.849 -0.484"}}], "notes_on_the_results": {"remarks": ["The lowest dimer found is a loose pair, with no bonded bridge."]}, "run_times": ["search over shapes, conformers and spins, with the learned potential OrbMol-v2, 2 runs (7 to 14 atoms): 20 to 117 s each on 4 vCPUs (AMD EPYC).", "PBE0-D3(BJ) relaxations and vibrations, in the DFT code (14 atoms): 83 s on 8 vCPUs (AMD EPYC).", "single points in four functionals, with PBE0's charges and bond orders, in the DFT code (14 atoms): 47 s on 8 vCPUs (AMD EPYC).", "PBE0-D3(BJ) relaxations and vibrations, in the DFT code (7 atoms): 45 s on 4 vCPUs (AMD EPYC).", "single points in four functionals, with PBE0's charges and bond orders, in the DFT code (7 atoms): 39 s on 4 vCPUs (AMD EPYC).", "CCSD(T) in a triple-zeta basis, and MP2 in a quadruple-zeta one, in the DFT code (14 atoms): 115 s on 16 vCPUs (AMD EPYC).", "CCSD(T) in a triple-zeta basis, and MP2 in a quadruple-zeta one, in the DFT code (7 atoms): 15 s on 8 vCPUs (AMD EPYC)."]}